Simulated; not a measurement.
{"property": "capture of carriers at a defect's level", "host": "4H-SiC", "formula": "SiC", "space_group": "P6_3mc", "defect": "Be on a site of C", "symbol": "Be_C", "level": "(+2/+1)", "lies_on": "the quasi-cubic site of C", "method": "Every value is calculated by DFT, and not measured, in our plane-wave PAW DFT code. Each is under its method's name: the screened hybrid HSE06; DD-r²SCAN, which is r²SCAN with a share of 1/ε∞ = 0.151 of unscreened exact exchange; the middle-range hybrid HISS; or plain r²SCAN, whose gap is too narrow. The cell has 160 sites, on r²SCAN's lattice, with a shifted 2×2×2 k-mesh and smooth cutoffs centred on 390 eV (HSE06, DD-r²SCAN, HISS and r²SCAN). Each charge's start came from a search of many sites, shapes and spins in r²SCAN and HSE06. HSE06 relaxed those starts. To find two states that a downhill path joins, one charge's structure is then given the other charge and relaxed. Each method relaxed both states at those spins, and followed each along the line through the minima, with closed shells kept unpolarised. Lower electronic states were searched for at both minima's structures, and not at the other points. The points take a looser SCF tolerance than the default, which moved a test's energy by under 0.2 meV. Where the carrier leaves its orbital on the defect, the difference of the two curves is extended as a straight line. Levels have Kumagai and Oba's correction (Phys. Rev. B 89, 195205), and count from that method's own band edges. The ions beyond the cell are added, as a second vibration that a point charge displaces, to the relaxation energies, Huang–Rhys factors, light, barriers and cross-sections. Cross-sections follow Alkauskas, Yan and Van de Walle (Phys. Rev. B 90, 075202), on each method's anharmonic curves. All take HSE06's electron–phonon coupling with the bands within 26 meV of the edge, uncorrected for the cell's charge, and a point charge's Sommerfeld factor at HSE06's harmonic mean mass. That analysis is by our own code. There is no spin–orbit coupling, dispersion term, vibrational entropy or narrowing of the gap by vibrations.", "lab_check": {"result": "This kind missed most of the marks that were set before it was compared with measurements. Only its levels passed. The figures are HSE06's, mostly for Si, Ge and GaN, and no gate oxide or silicon nitride was checked.", "levels": "Passed in HSE06 and DD-r²SCAN, and missed in the other two. 55 of 57 were found, and missed by 0.13 eV on average (10% of the gap), and by up to 0.67. DD-r²SCAN's missed by 0.13, HISS's by 0.18 and r²SCAN's by 0.28. Differences within a host missed by 0.14 eV, which is 90% of their mean size, though those over 0.2 eV had the right sign in 93% of pairs. The only three in oxides (Ga₂O₃ and ZnO) were all about 0.4 eV too shallow (34 to 71% of their depth). HSE06's gaps of GaN and AlN are 8% too narrow, and the other hybrids' 5 to 16% too wide. Oxides' gaps may be further off.", "relaxation_energies": "Missed. 20 were too large by 0.17 eV on average (53% of the measured mean), as an offset and not a factor, and the other hybrids' were larger still. In GaN about 0.07 eV of that comes from how the measured ones are defined. Changes within a host were good to 28%, and those over 0.1 eV had the right sign in 96% of pairs. Ten phonon energies were 37% too low, largely as they leave out the ions beyond the cell.", "light": "Missed. All 16 energies were too low, by 0.45 eV on average (17%; DD-r²SCAN's missed by 12% and HISS's by 11%) and by up to 1.3 in ZnO, though changes over 0.2 eV within a host all had the right sign. Ten widths in GaN were within 11% on average, but their order was unreliable.", "cross_sections": "Missed badly. 30 of 44 got a value. The 16 that release under three times their relaxation energy were off by a median factor of 10, and by up to 10⁵. The other 14 were off by a median factor of about 6,000, and by up to 10¹⁰ or more, nearly all too low, as were all 7 at attractive centres.", "barriers": "Missed. The cross-sections' own had a value for only 11, which missed by 0.02 eV on average, or as much as their size. Of the 16 classical barriers on the curves, 8 were under 0.1 eV, and the rest were 0.12 to 2.3 eV. So a high barrier or a small cross-section here doesn't show that the real capture is slow."}, "known_error": "A random sample, of 69 levels of 25 defects, was repeated in HSE06 in a cell about twice as large, at one k-point. In gaps over 2 eV the levels moved by 0.3% of the gap on average, the relaxation energies by 1.5% of their mean and the barriers by 5% of theirs. In narrower gaps those were 1.3%, 7% and 27%, the last mostly in a few cases. Cross-sections typically moved under twofold, but at worst by over 10⁵ (in Ge). By the later, fuller set of those repeats, about one in nine distances between the minima, and one in seven Huang–Rhys factors, moved by 10% or more. Searching 26 crossings in all coordinates changed their barriers by about 20% of their mean, and lowered 5 by over 0.1 eV. In a small cell, VASP's HSE06 repeated 172 sums of the two relaxation energies to 0.3% of their mean in the wider gaps, and to 0.5% in the narrower. In one more it ended in another electronic state, and was 55% higher. A barrier that rests on an extended curve is rough. Searching 47 defects again, with three times the random moves, found a state that was over 0.1 eV lower at 5 of their 154 stable charges (3%), all in oxides.", "definitions": "Q is the mass-weighted distance along the straight line from the higher charge's minimum (x = 0) to the lower's (x = 1). A charge's relaxation energy is its energy at the other's structure above its own minimum. Its phonon energy is from the cell's curvature along Q about that minimum, and its Huang–Rhys factor counts the phonons in its relaxation. A barrier on the curves is the least classical energy at which the two states meet, with the carrier at its band's edge. Tunnelling or a crossing off the line can make a real activation energy far lower, and a repulsive centre's field adds to it. Marcus's is (released − λ)²/4λ, for the mean relaxation energy λ, where the two are within twofold. A capture is inverted if it releases more than the final charge's relaxation energy. Light's energies are vertical ones, between the level and that band's edge. They're given where they lie in the gap and both charges keep the carrier on the defect, and don't show that it glows. A width is at half height, for a Gaussian. It takes one vibration along the line for all those in the cell, and so is narrower than they would give wherever soft and stiff ones both take part. A cross-section is for direct capture by many phonons alone, into one final structure, and is the coefficient over √(3kT/m), with the density-of-states mass. It leaves out capture through excited or hydrogen-like states, other vibrations, Auger capture and light, so a real one can be far larger. The carrier is taken to be in its band, though many oxides trap holes by themselves. A host's atom between the sites, with an empty site beside it, has sometimes just swung aside by about 1 Å, with its bonds whole. A small v is a vacancy.", "notes_with_values_in_HSE06_unless_they_name_another_method": ["Some of these results are doubtful; see the notes after them."], "band_gap_eV": {"HSE06": 3.14, "DD-r²SCAN": 3.5, "HISS": 3.68, "r²SCAN": 2.61}, "level_above_valence_band_eV": {"HSE06": 1.46, "DD-r²SCAN": 1.52, "HISS": 1.76, "r²SCAN": 1.01}, "distance_between_the_minima_u½Å": {"HSE06": 1.54, "DD-r²SCAN": 1.64, "HISS": 1.56, "r²SCAN": 1.63}, "longest_move_of_an_atom_Å": {"HSE06": 0.15, "DD-r²SCAN": 0.18, "HISS": 0.16, "r²SCAN": 0.18}, "part_of_each_relaxation_energy_from_ions_beyond_the_cell_eV": 0.09, "states": [{"charge": 2, "net_spin_μB": 0, "structure_in_HSE06": "One Be lies between the sites, with 3 C at 1.83 Å and 6 Si at 2.21 to 2.46 Å. A 4-fold site of C is empty, 1.90 Å from the Be.", "relaxation_energy_eV": {"HSE06": 0.51, "DD-r²SCAN": 0.54, "HISS": 0.57, "r²SCAN": 0.5}, "phonon_energy_meV": {"HSE06": 39, "DD-r²SCAN": 39, "HISS": 41, "r²SCAN": 37}, "Huang_Rhys_factor": {"HSE06": 11.0, "DD-r²SCAN": 12.0, "HISS": 12.0, "r²SCAN": 12.0}}, {"charge": 1, "net_spin_μB": 1, "structure_in_HSE06": "One Be lies between the sites, with 3 C at 1.82 to 1.89 Å and 6 Si at 2.17 to 2.33 Å. A 4-fold site of C is empty, 1.82 Å from the Be. Of the host's other atoms, these have drawn together: Si–Si from 3.08 to 2.53 Å.", "relaxation_energy_eV": {"HSE06": 0.49, "DD-r²SCAN": 0.51, "HISS": 0.53, "r²SCAN": 0.48}, "phonon_energy_meV": {"HSE06": 38, "DD-r²SCAN": 37, "HISS": 40, "r²SCAN": 36}, "Huang_Rhys_factor": {"HSE06": 11.0, "DD-r²SCAN": 12.0, "HISS": 12.0, "r²SCAN": 12.0}}], "electron_capture": {"reaction": "Be_C(+2) + e⁻ → Be_C(+1)", "centre": "attractive", "energy_released_eV": {"HSE06": 1.69, "DD-r²SCAN": 1.98, "HISS": 1.92, "r²SCAN": 1.6}, "barrier_rests_on_an_extended_curve_in": "HSE06, DD-r²SCAN and HISS", "Marcus's_barrier_eV": {"HSE06": 0.7, "DD-r²SCAN": 1.0, "HISS": 0.85, "r²SCAN": 0.62}, "emitted_light_eV": {"HSE06": 1.2, "DD-r²SCAN": 1.46, "HISS": 1.38, "r²SCAN": 1.12}, "its_width_at_0_K_eV": {"HSE06": 0.37, "DD-r²SCAN": 0.37, "HISS": 0.39, "r²SCAN": 0.36}, "absorbed_light_that_frees_the_carrier_eV": {"HSE06": 2.2, "DD-r²SCAN": 2.52, "HISS": 2.48, "r²SCAN": 2.1}, "doubts_on_the_cross_section": "In HSE06 the capture releases over three times its relaxation energy, where one vibration gives far too little, and other routes usually take over. An attractive centre often captures much faster through its hydrogen-like states.", "direct_multiphonon_cross_section_at_300_K_cm²": {"HSE06": 1.7e-20, "DD-r²SCAN": 1.2e-22, "HISS": 1e-21, "r²SCAN": 5.6e-20}, "its_range_among_the_hybrids_in_decades": 2.2, "in_HSE06": {"coupling_eV_per_u½Å": 0.012, "coupling_taken_at": "Be_C(+1)", "Sommerfeld_factor_at_300_K": 19.0, "coefficient_at_300_K_cm³_per_s": 3.4e-13, "cross_section_cm²": {"150 K": 1.1e-20, "450 K": 4.3e-20}, "its_activation_energy_near_300_K_eV": 0.04}}, "hole_capture": {"reaction": "Be_C(+1) + h⁺ → Be_C(+2)", "centre": "repulsive", "energy_released_eV": {"HSE06": 1.46, "DD-r²SCAN": 1.52, "HISS": 1.76, "r²SCAN": 1.01}, "Marcus's_barrier_eV": {"HSE06": 0.46, "DD-r²SCAN": 0.47, "HISS": 0.67, "r²SCAN": 0.14}, "emitted_light_eV": {"HSE06": 0.94, "DD-r²SCAN": 0.98, "HISS": 1.2, "r²SCAN": 0.51}, "its_width_at_0_K_eV": {"HSE06": 0.39, "DD-r²SCAN": 0.39, "HISS": 0.41, "r²SCAN": 0.37}, "absorbed_light_that_frees_the_carrier_eV": {"HSE06": 1.94, "DD-r²SCAN": 2.04, "HISS": 2.3, "r²SCAN": 1.49}, "direct_multiphonon_cross_section_at_300_K_cm²": {"HSE06": 1.4e-21, "DD-r²SCAN": 9e-22, "HISS": 4.5e-23, "r²SCAN": 3.4e-19}, "its_range_among_the_hybrids_in_decades": 1.5, "in_HSE06": {"coupling_eV_per_u½Å": 0.014, "coupling_taken_at": "Be_C(+2)", "Sommerfeld_factor_at_300_K": 0.0028, "coefficient_at_300_K_cm³_per_s": 1.3e-14, "cross_section_cm²": {"150 K": 8.5e-23, "450 K": 9.9e-21}, "its_activation_energy_near_300_K_eV": 0.12}}, "agreement_between_methods": {"the_level_lies": {"in the gap's lower half": "HSE06, DD-r²SCAN, HISS and r²SCAN"}, "the_lower_barrier_on_the_curves_is": {"the hole's": "HSE06, DD-r²SCAN, HISS and r²SCAN"}, "the_electron's_capture_is": {"inverted": "HSE06, DD-r²SCAN, HISS and r²SCAN"}, "the_hole's_capture_is": {"inverted": "HSE06, DD-r²SCAN, HISS and r²SCAN"}, "range_of_λ_among_the_hybrids_as_percent_of_its_mean": 9}, "atoms_in_HSE06": {"orbital_that_takes_the_carrier": "By Löwdin's projections at x = 0.5 and one k-point, which can make like atoms differ, it has 28% on Si3 (mostly p) and 24% on Si4 (mostly p), and 5% on the half of the atoms that is furthest from the defect.", "bonds_and_near_distances_that_change_most_Å_from_+2_to_+1": ["Si1–Be1 2.456 → 2.300", "Si2–Si1 2.670 → 2.535", "Si1–C1 2.089 → 2.171", "C3–Be1 1.833 → 1.895", "C2–Be1 1.826 → 1.881", "Si8–C4 1.945 → 1.897"], "columns": "atom | place at x = 0, in Å from the defect's middle | move to x = 1, in Å | moments at x = 0 and 1, in μB | Bader charges likewise", "nearest_atoms": ["Be1 | 0.04 -0.89 -0.34 | -0.03 0.06 0.04 | 0.00 0.05 | 1.51 1.53", "C1 | -1.48 -1.64 0.32 | 0.01 -0.03 -0.01 | 0.00 0.00 | -2.89 -2.88", "C2 | 1.48 -1.81 0.29 | 0.01 -0.01 0.01 | 0.00 0.03 | -3.00 -2.97", "C3 | -0.02 -0.95 -2.17 | -0.01 0.00 -0.02 | 0.00 0.03 | -3.00 -2.96", "Si2 | -0.22 2.60 1.07 | 0.00 -0.02 -0.01 | 0.00 0.04 | 2.07 2.00", "Si4 | 0.05 0.87 -1.69 | -0.11 0.02 0.05 | 0.00 0.18 | 2.20 1.91", "Si5 | 1.60 -1.87 -1.65 | -0.02 0.02 0.02 | 0.00 0.01 | 2.87 2.86", "Si6 | -0.05 -2.74 1.02 | 0.01 0.00 -0.01 | 0.00 0.01 | 2.85 2.85", "Si7 | -1.64 -1.81 -1.61 | 0.01 -0.01 0.00 | 0.00 0.01 | 2.86 2.86", "C4 | -1.54 1.75 -2.12 | -0.05 0.03 -0.07 | 0.00 0.04 | -2.80 -2.85", "Si8 | -1.57 1.77 -4.07 | -0.02 0.01 -0.03 | 0.00 0.02 | 2.83 2.85"]}, "curves_in_HSE06": {"columns": "x | Q in u½Å | the cell's energy in eV above its own minimum, of Be_C(+2) | of Be_C(+1). Brackets mark a point that the curve leaves out, as one charge's electrons are changing their state there or before it, and a dash one that wasn't obtained.", "points": ["-2.39 | -3.68 | 2.595 | –", "-1.76 | -2.70 | 1.400 | (2.741)", "-1.16 | -1.78 | 0.603 | 1.786", "-0.57 | -0.87 | 0.144 | 0.963", "0.00 | 0.00 | 0.000 | 0.399", "0.25 | 0.38 | 0.027 | 0.226", "0.50 | 0.77 | 0.108 | 0.101", "0.75 | 1.15 | 0.241 | 0.026", "1.00 | 1.54 | 0.425 | 0.000", "1.59 | 2.44 | 1.048 | 0.144", "2.19 | 3.37 | 1.952 | 0.610", "2.79 | 4.29 | 3.084 | 1.409", "3.41 | 5.24 | (4.459) | 2.607"]}, "host_crystal": {"primitive_cell_Å": ["3.0779 0.0000 0.0000", "-1.5390 2.6655 0.0000", "0.0000 0.0000 10.0772"], "supercell_matrix": [[0, 4, 0], [2, -1, -1], [-5, -2, 0]], "nearest_image_Å": 12.3, "means_over_directions_in_r²SCAN": {"optical_permittivity": 6.64, "static_permittivity": 10.0, "mean_longitudinal_optical_phonon_meV": 121}, "masses_of_one_band_and_valley_in_HSE06": {"electron": {"density_of_states": 0.35, "harmonic_mean": 0.34}, "hole": {"density_of_states": 1.6, "harmonic_mean": 0.68}}}, "notes_on_the_results": {"notes_with_values_in_HSE06_unless_they_name_another_method": ["In Be_C(+2), Be has left its site.", "This Be_C(+1) lies 0.29 eV above the lowest that was found at that charge, which has a net spin of 3 μB against this one's 1. The level between the two charges' lowest states is at 1.16 eV from the valence band's edge.", "In Be_C(+1), Be has left its site.", "Be_C(+1) is never the lowest charge (a negative U), by at least 0.02 eV: +2 and 0 are equal at 1.14 eV from the valence band's edge.", "One carrier changes the net spin by only 1 μB, so no single capture joins the two charges' lowest states."]}, "run_times": ["HSE06 relaxation and search for lower electronic states in our DFT code, 4 runs (160 atoms): 22 to 58 s each on one H200.", "HSE06 in our DFT code: both charges' relaxations, the points of both curves, and the searches for lower electronic states (160 atoms): 199 s on one H200.", "HSE06 relaxation of the perfect supercell, and band edges in the primitive cell, in our DFT code (160 atoms): 12 s on one H200.", "HSE06 electron–phonon couplings with the band edges in our DFT code (160 atoms): 92 s on one H200.", "DD-r²SCAN in our DFT code: both charges' relaxations, the points of both curves, and the searches for lower electronic states (160 atoms): 266 s on one H200.", "DD-r²SCAN relaxation of the perfect supercell, and band edges in the primitive cell, in our DFT code (160 atoms): 15 s on one H100.", "HISS in our DFT code: both charges' relaxations, the points of both curves, and the searches for lower electronic states (160 atoms): 268 s on one H200.", "HISS relaxation of the perfect supercell, and band edges in the primitive cell, in our DFT code (160 atoms): 33 s on one H200.", "r²SCAN in our DFT code: both charges' relaxations, the points of both curves, and the searches for lower electronic states (160 atoms): 624 s on 32 vCPUs (AMD EPYC).", "r²SCAN relaxation of the perfect supercell, and band edges in the primitive cell, in our DFT code (160 atoms): 17 s on 32 vCPUs (AMD EPYC)."]}